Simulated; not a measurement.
{"material": "amorphous Ta₀.₉Sn₀.₁O₂.₄₅ on 4H-SiC", "family": "amorphous insulators on GaN and silicon carbide", "design": {"channel": "4H-SiC", "host": "Ta", "guest": "Sn", "share": 0.1, "nitrogen": 0}, "what": "one cell of amorphous Ta₀.₉Sn₀.₁O₂.₄₅", "formula": "Sn3Ta26O71", "method": "Quenched from the melt with the learned potential PET-MAD, which also gave the vibrations, and relaxed with its cell in r²SCAN (our DFT code). The gap with vibrations is from one snapshot, so its difference from the gap at rest is noisy. A gap is at Γ. It passes over one filled level for every 20 anions, and up to as many empty ones that are spread over fewer than ten atoms. The optical permittivity is from r²SCAN in VASP.", "check_against_measurements": {"summary": "Barriers for holes were compared with 18 photoemission values from three groups, mostly of simple oxides on GaN. A change of insulator within one group's values was 0.63 eV off, against 1.03 eV for predicting no change, but among the metal oxides alone it was hardly better than predicting no change. Barriers for electrons failed the same check (1.6 eV off, no better than no change), and oxynitrides, the interface's own dipole and the other properties are unchecked.", "properties": {"barrier for holes": {"bar": "missed, with an error in a change of 0.63 eV, where 0.5 was allowed and predicting no change gives 1.03", "least_change_taken_as_resolved": "0.65 eV"}}, "failed": {"barrier for electrons": "an error in a change of 1.63 eV, against a bar of 0.50 and 1.60 for predicting no change"}}, "known_limit": "Against 12 measured cases on GaN and SiC, ten of this method's conduction edges were within about 0.8 eV, as often high as low. MgO's was about 3 eV too low, and that of an oxide of Al and Ti 1.5 eV too high. So a change in the barrier for electrons between insulators was no better than predicting none.", "caveats": ["By our own rule, a cell is partly crystallised if its cations' strongest Bragg peak is over half a perfect crystal's. Glassy ones have 0.15 to 0.4 of it, and some lie between.", "The hybrid's gaps of these glasses can miss those of real films by about 2 eV either way. Silica's is 9.9 eV against a measured 8.9 (Afanas'ev and Stesmans, 2000), and MgO's barriers on GaN are 2.3 eV for holes and 0.1 for electrons, against a measured 1.2 and 2.8 (Supardan and colleagues, 2019)."], "quench_ps": 13.8, "partly_crystallised": false, "density_g_cm3": 6.616, "optical_permittivity_zz": 3.821, "gap_ev": {"r2scan": 3.917, "hse06": 5.02, "dielectric_dependent_pbe0": 5.9, "dielectric_dependent_pbe0_with_vibrations": 5.548}, "cations": {"Sn": {"anions_around": 4.667, "median_bond_angstrom": 1.973}, "Ta": {"anions_around": 5.462, "median_bond_angstrom": 1.941}}, "largest_force_left_ev_angstrom": 0.05, "structure_from_learned_potential": {"lattice_angstrom": [[11.562, 0.0, 0.0], [0.0, 11.562, 0.0], [0.0, 0.0, 11.562]], "sites_fractional": [["O", 0.6959, 0.8368, 0.482], ["Ta", 0.0746, 0.4033, 0.2703], ["Ta", 0.316, 0.8132, 0.6151], ["Ta", 0.5183, 0.6681, 0.8225], ["O", 0.6349, 0.7272, 0.7331], ["O", 0.9155, 0.7933, 0.5822], ["O", 0.9385, 0.7119, 0.9791], ["Ta", 0.7885, 0.8551, 0.3315], ["Ta", 0.1378, 0.989, 0.7508], ["O", 0.1551, 0.875, 0.6063], ["O", 0.1288, 0.0683, 0.8938], ["O", 0.1298, 0.5013, 0.9786], ["Ta", 0.3418, 0.1533, 0.5868], ["Ta", 0.9564, 0.1313, 0.9804], ["O", 0.531, 0.2606, 0.9169], ["O", 0.0361, 0.333, 0.6843], ["O", 0.8047, 0.4647, 0.0455], ["O", 0.5401, 0.7818, 0.3227], ["Ta", 0.2886, 0.8188, 0.8946], ["O", 0.061, 0.0893, 0.0983], ["Ta", 0.2218, 0.0815, 0.0569], ["Sn", 0.9552, 0.5439, 0.01], ["O", 0.7641, 0.619, 0.5694], ["O", 0.5309, 0.578, 0.1947], ["O", 0.8464, 0.2226, 0.0529], ["O", 0.2472, 0.0532, 0.2184], ["O", 0.6188, 0.3787, 0.1029], ["O", 0.2838, 0.6814, 0.9781], ["O", 0.901, 0.9697, 0.9876], ["Ta", 0.7687, 0.5445, 0.4178], ["O", 0.3065, 0.2103, 0.024], ["O", 0.221, 0.4348, 0.1976], ["Ta", 0.1734, 0.142, 0.3368], ["O", 0.0761, 0.782, 0.399], ["O", 0.912, 0.132, 0.8197], ["O", 0.8086, 0.6841, 0.3495], ["O", 0.3025, 0.8242, 0.3371], ["Ta", 0.8445, 0.8252, 0.043], ["O", 0.3651, 0.2239, 0.7564], ["O", 0.2436, 0.6922, 0.5334], ["O", 0.6017, 0.5407, 0.4347], ["O", 0.4549, 0.7822, 0.5281], ["Ta", 0.2504, 0.5457, 0.08], ["O", 0.1115, 0.5307, 0.3781], ["O", 0.744, 0.6869, 0.1107], ["O", 0.5004, 0.0288, 0.3462], ["Ta", 0.5423, 0.1834, 0.7749], ["O", 0.8631, 0.1704, 0.5606], ["O", 0.3601, 0.7299, 0.7539], ["Sn", 0.4567, 0.3089, 0.0588], ["O", 0.1324, 0.2505, 0.2224], ["O", 0.2169, 0.6584, 0.2005], ["O", 0.7411, 0.4726, 0.2634], ["O", 0.0508, 0.2744, 0.9343], ["O", 0.8863, 0.9476, 0.4148], ["O", 0.3434, 0.3286, 0.5663], ["O", 0.9176, 0.3269, 0.2529], ["O", 0.3838, 0.4628, 0.0364], ["O", 0.3524, 0.5854, 0.3728], ["Ta", 0.834, 0.0771, 0.6923], ["O", 0.3039, 0.1702, 0.4238], ["O", 0.3478, 0.9674, 0.5281], ["O", 0.9925, 0.9948, 0.6614], ["O", 0.3032, 0.9357, 0.7533], ["O", 0.0885, 0.0337, 0.4227], ["Ta", 0.5805, 0.0807, 0.2069], ["Ta", 0.5008, 0.6271, 0.3433], ["Ta", 0.0238, 0.8952, 0.5023], ["O", 0.1353, 0.8397, 0.8446], ["O", 0.6996, 0.8533, 0.9672], ["Ta", 0.4308, 0.8919, 0.3983], ["O", 0.7002, 0.1548, 0.7422], ["O", 0.4739, 0.2017, 0.1883], ["Ta", 0.5659, 0.948, 0.9823], ["O", 0.6945, 0.9548, 0.2557], ["Ta", 0.7767, 0.3207, 0.1744], ["O", 0.2912, 0.9434, 0.002], ["O", 0.4934, 0.1141, 0.6216], ["Ta", 0.1993, 0.6698, 0.3673], ["O", 0.0061, 0.5146, 0.1708], ["O", 0.545, 0.3363, 0.7022], ["Ta", 0.7551, 0.7774, 0.6149], ["O", 0.1982, 0.1112, 0.6536], ["O", 0.8894, 0.8435, 0.1971], ["O", 0.65, 0.0726, 0.0514], ["O", 0.5168, 0.0337, 0.8553], ["O", 0.5923, 0.5907, 0.9483], ["O", 0.2419, 0.4203, 0.7884], ["Ta", 0.6628, 0.5505, 0.0923], ["O", 0.7008, 0.2004, 0.248], ["O", 0.4885, 0.9548, 0.1244], ["O", 0.4733, 0.8053, 0.9178], ["Ta", 0.3884, 0.3854, 0.7092], ["Ta", 0.0848, 0.3885, 0.8281], ["Sn", 0.9632, 0.3034, 0.535], ["O", 0.0844, 0.2887, 0.4196], ["O", 0.9612, 0.4927, 0.8445], ["O", 0.8729, 0.4314, 0.4713], ["O", 0.4572, 0.5369, 0.7499], ["O", 0.7681, 0.9281, 0.6971]]}, "structure_after_r2scan": {"lattice_angstrom": [[11.869, -0.064, 0.042], [-0.064, 11.254, 0.149], [0.042, 0.149, 11.646]], "sites_fractional": [["O", 0.7019, 0.8388, 0.4845], ["Ta", 0.0713, 0.4035, 0.274], ["Ta", 0.3142, 0.8137, 0.6198], ["Ta", 0.5184, 0.667, 0.8245], ["O", 0.6318, 0.7224, 0.7294], ["O", 0.9138, 0.7826, 0.5845], ["O", 0.9387, 0.7171, 0.983], ["Ta", 0.7941, 0.8589, 0.3336], ["Ta", 0.134, 0.9873, 0.7514], ["O", 0.1513, 0.8665, 0.6142], ["O", 0.1266, 0.0697, 0.8902], ["O", 0.1317, 0.5048, 0.981], ["Ta", 0.3349, 0.1515, 0.5836], ["Ta", 0.9598, 0.1328, 0.9785], ["O", 0.5219, 0.28, 0.8944], ["O", 0.0326, 0.347, 0.6839], ["O", 0.8103, 0.4664, 0.047], ["O", 0.5333, 0.7731, 0.338], ["Ta", 0.2939, 0.8222, 0.8949], ["O", 0.0637, 0.0869, 0.0921], ["Ta", 0.2219, 0.0835, 0.0554], ["Sn", 0.9607, 0.5455, 0.0124], ["O", 0.7562, 0.61, 0.5653], ["O", 0.5333, 0.5766, 0.1875], ["O", 0.8533, 0.2213, 0.0559], ["O", 0.245, 0.0553, 0.2169], ["O", 0.6227, 0.3743, 0.0905], ["O", 0.2865, 0.6845, 0.9841], ["O", 0.8987, 0.9729, 0.985], ["Ta", 0.7629, 0.5383, 0.4162], ["O", 0.307, 0.2156, 0.0214], ["O", 0.2142, 0.4275, 0.1996], ["Ta", 0.1733, 0.1391, 0.3382], ["O", 0.0827, 0.776, 0.407], ["O", 0.9092, 0.1391, 0.8186], ["O", 0.8024, 0.6831, 0.3478], ["O", 0.3058, 0.8248, 0.3387], ["Ta", 0.8409, 0.8249, 0.0456], ["O", 0.363, 0.2161, 0.7543], ["O", 0.2524, 0.689, 0.5347], ["O", 0.5996, 0.5265, 0.4306], ["O", 0.4568, 0.7999, 0.5452], ["Ta", 0.2507, 0.5426, 0.0835], ["O", 0.1162, 0.5283, 0.3803], ["O", 0.7444, 0.6886, 0.1113], ["O", 0.4995, 0.0306, 0.3456], ["Ta", 0.5435, 0.1838, 0.7603], ["O", 0.8669, 0.1715, 0.5626], ["O", 0.3601, 0.7282, 0.7584], ["Sn", 0.4623, 0.308, 0.0463], ["O", 0.1151, 0.2443, 0.2264], ["O", 0.225, 0.6562, 0.2049], ["O", 0.736, 0.4702, 0.2586], ["O", 0.0503, 0.2811, 0.9307], ["O", 0.8946, 0.9458, 0.4166], ["O", 0.3362, 0.3332, 0.5691], ["O", 0.914, 0.3271, 0.2567], ["O", 0.3823, 0.4629, 0.0428], ["O", 0.3549, 0.5767, 0.3745], ["Ta", 0.8356, 0.0763, 0.6958], ["O", 0.2996, 0.1799, 0.421], ["O", 0.3344, 0.9721, 0.5228], ["O", 0.9921, 0.9911, 0.6663], ["O", 0.3006, 0.9399, 0.7502], ["O", 0.0935, 0.0272, 0.4278], ["Ta", 0.582, 0.0802, 0.2044], ["Ta", 0.5005, 0.6126, 0.3381], ["Ta", 0.0249, 0.8862, 0.509], ["O", 0.1425, 0.8368, 0.8499], ["O", 0.7006, 0.8591, 0.9662], ["Ta", 0.4298, 0.8927, 0.4032], ["O", 0.6981, 0.1511, 0.7343], ["O", 0.4749, 0.2, 0.1794], ["Ta", 0.5683, 0.9486, 0.982], ["O", 0.694, 0.9556, 0.262], ["Ta", 0.7826, 0.3194, 0.1734], ["O", 0.2963, 0.9487, 0.001], ["O", 0.4854, 0.1122, 0.6175], ["Ta", 0.2076, 0.6689, 0.3697], ["O", 0.0077, 0.5208, 0.1732], ["O", 0.5377, 0.3356, 0.6804], ["Ta", 0.7552, 0.7713, 0.6156], ["O", 0.1931, 0.1143, 0.6513], ["O", 0.887, 0.8503, 0.1965], ["O", 0.6462, 0.081, 0.0487], ["O", 0.5153, 0.0399, 0.8575], ["O", 0.5969, 0.5931, 0.9486], ["O", 0.24, 0.4252, 0.7858], ["Ta", 0.6644, 0.5472, 0.0909], ["O", 0.699, 0.1994, 0.2472], ["O", 0.4979, 0.9448, 0.1266], ["O", 0.4749, 0.8076, 0.9157], ["Ta", 0.3838, 0.3805, 0.7119], ["Ta", 0.0854, 0.4004, 0.8255], ["Sn", 0.9667, 0.3079, 0.5376], ["O", 0.0834, 0.2882, 0.4238], ["O", 0.967, 0.5081, 0.8458], ["O", 0.8756, 0.4323, 0.4651], ["O", 0.4574, 0.5304, 0.763], ["O", 0.7735, 0.9214, 0.6998]]}, "run_times": ["r²SCAN and HSE06 on the channel's crystal in our DFT code (8 atoms): 8 s on 16 vCPUs (Intel Xeon).", "melt, quench and vibrations of the glass with PET-MAD, 6 runs (100 atoms): 911 to 2,819 s each on 4 vCPUs (AMD EPYC, Intel Xeon).", "r²SCAN relaxation of the glass in our DFT code, 6 runs (100 atoms): 251 to 577 s each on 16 vCPUs (Intel Xeon).", "levels of the glass in our DFT code, once with HSE06 and twice with dielectric-dependent PBE0, 6 runs (100 atoms): 369 to 763 s each on 16 vCPUs (Intel Xeon).", "melt and quench of the insulator on the channel with PET-MAD, 10 runs (273 atoms): 1,019 to 1,316 s each on 16 vCPUs (AMD EPYC).", "r²SCAN relaxation of the stack in our DFT code, 10 runs (369 atoms): 295 to 936 s each on 16 vCPUs (Intel Xeon)."]}